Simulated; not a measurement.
{"formula": "MnFe6Co", "space_group": "R-3m", "property": "relaxed structure and formation energy", "method": {"name": "r²SCAN", "program": "dft", "known_error": "On magnetic metals in our tests, it missed measured formation enthalpies by 0.08 eV per atom and volumes by 2% on average. Its competing phases and elements may have used one too. Put on one zero, their energies agreed within 0.13 meV per atom in nine of ten, but about one magnetic run in fifty ended in another state."}, "notes": ["A learned potential took the relaxation's first steps, and DFT finished it. No distortion of lower symmetry was looked for, except any that an order of spins or orbitals brings, so the crystal may be unstable against one.", "The hull is built from a list of measured and predicted phases of these elements, in the same method. Most of those were relaxed by a learned potential and then loosely by DFT, which in a few left the potential's cell as it was.", "In our tests the cohesive energies of 22 transition metals missed by 0.4 eV per atom on average, and a compound carries its elements' errors in proportion.", "The states at the Fermi level are averaged over about 0.1 eV.", "A label such as Fe1 counts that element's sites, in the structure's order.", "The formation energy is relative to antiferromagnetic δ-Mn (lower in r²SCAN than its usual form), ferromagnetic bcc Fe and ferromagnetic fcc Co (lower in r²SCAN than its usual form).", "Our list of phases has no other structure of this formula, so none was compared.", "r²SCAN puts the magnetic metals Cr, Fe and Co too low in energy beside many of their compounds, so one that has been made can seem unstable, most of all where that element is among its competing phases. In our tests, the formation energies of CoSb, Co₂P, Zr₂Co, HfCo₂, FeGe, FeSi and Cr₃Si lay about 0.1 to 0.2 eV per atom above measured ones, but those of Pt's alloys with Cr or Fe (CrPt₃, FePt, FePt₃ and Fe₃Pt) lay about as far below.", "r²SCAN can give a metal moments that are too large, or that the real one lacks, and can choose the wrong order."], "structure": {"cell": {"a": 4.071, "c": 20.032}, "sites": [["Mn", "3a", 0, 0, 0], ["Fe", "6c", 0, 0, 0.1279], ["Fe", "6c", 0, 0, 0.2528], ["Fe", "6c", 0, 0, 0.3791], ["Co", "3b", 0, 0, 0.5]], "relaxed_in": "r²SCAN", "before_relaxation": {"source": "a calculated one from the Alexandria database", "space_group": "R-3m", "cell": {"a": 4.003, "c": 19.682}, "sites": [["Mn", "3a", 0, 0, 0], ["Fe", "6c", 0, 0, 0.1251], ["Fe", "6c", 0, 0, 0.2505], ["Fe", "6c", 0, 0, 0.375], ["Co", "3b", 0, 0, 0.5]]}}, "values": {"formation_energy_eV_per_atom": -0.009, "energy_above_hull_meV_per_atom": 68, "cohesive_energy_eV_per_atom": 4.5, "band_gap_eV": 0.0, "states_at_fermi_level_per_eV_per_atom": 0.44, "unenhanced_sommerfeld_coefficient_mJ_per_K2_per_mol_of_atoms": 1.03, "density_g_per_cm3": 7.78, "volume_Å3_per_atom": 11.98, "magnetic_order": "ferromagnetic", "kind_of_order_is_decided_in_this_method": true, "net_moment_μB_per_formula_unit": 21.43, "dimensions_of_bonding": 3, "is_polar": false, "nearest_neighbours_Å": {"Fe–Co": 2.42, "Fe–Fe": 2.45, "Mn–Fe": 2.52}, "neighbours": {"Mn": "14 Fe (6 at 2.52, 2 at 2.56 and 6 at 2.85 Å)", "Fe1": "3 Co at 2.48 Å, 10 Fe at 2.50 to 2.87 Å and 1 Mn at 2.56 Å", "Fe2": "8 Fe (3 at 2.45, 1 at 2.50 and 4 at 2.53 Å) and 3 Mn at 2.85 Å", "Fe3": "1 Co at 2.42 Å, 7 Fe (3 at 2.45, 1 at 2.53 and 3 at 2.87 Å) and 3 Mn at 2.52 Å", "Co": "8 Fe (2 at 2.42 and 6 at 2.48 Å) [cube]"}, "lowest_mixture_of_other_formulas": [{"formula": "Fe", "share_of_atoms": 0.5}, {"formula": "Fe4Co", "space_group": "I4/mmm", "share_of_atoms": 0.312, "formation_energy_eV_per_atom": -0.109, "structure_is_from": "Alexandria"}, {"formula": "Mn2Co", "space_group": "I4/mmm", "share_of_atoms": 0.188, "formation_energy_eV_per_atom": -0.227, "structure_is_from": "our own calculations"}], "energy_above_that_mixture_meV_per_atom": 68}, "run_times": {"relaxation_and_ground_state": ["The learned potential PET-OMat, first guess at the structure, which DFT may not use (8 atoms): 11 s on 4 vCPUs (AMD EPYC).", "r²SCAN single point, 15 runs (8 atoms, spin-polarised): from 6 s (108 k-points) to 41 s (500 k-points, light settings) on 4 vCPUs, summing to 4.0 min.", "r²SCAN single point, 16 runs (16 atoms, spin-polarised, light settings): from 8 s to 26 s (both of those: 250 k-points) on 16 vCPUs, summing to 3.4 min.", "r²SCAN single point (32 atoms, 128 k-points, spin-polarised, light settings): 4 s on one H100 GPU.", "r²SCAN relaxation, 2 runs (8 atoms, 500 k-points, spin-polarised): 34 s (7 steps) and 37 s (6 steps) on 4 vCPUs (Intel Xeon).", "r²SCAN relaxation (16 atoms, 210 k-points, spin-polarised, 4 steps): 12 s on 16 vCPUs (AMD EPYC).", "r²SCAN single point, 6 runs (8 atoms, 500 k-points, spin-polarised, light settings): 34 s to 4.2 min each on 4 vCPUs, summing to 13 min.", "r²SCAN single point (16 atoms, 250 k-points, spin-polarised, light settings): 2.8 min on 16 vCPUs (AMD EPYC).", "r²SCAN relaxation, with its SCF unconverged (16 atoms, 224 k-points, spin-polarised, 6 steps): 18 min on 4 vCPUs (AMD EPYC).", "r²SCAN relaxation (16 atoms, 224 k-points, spin-polarised, 20 steps): 95 min on 16 vCPUs (Intel Xeon).", "r²SCAN single point with band energies (8 atoms, 864 k-points, bands at 213 k-points, spin-polarised): 56 s on 4 vCPUs (Intel Xeon 6975P-C).", "Together these used 29 vCPU-hours and 4 s of an H100."]}}